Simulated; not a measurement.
{"formula": "Sc2SnN", "space_group": "R-3m", "property": "orbital make-up of the electronic states", "method": {"name": "r²SCAN, with Löwdin's projections of the states", "program": "our DFT code", "known_error": "In our tests on 61 crystals, our DFT code and VASP agreed within 0.05 eV on a centre and 1 point on a share nine times in ten, but another choice of orbitals often changes a share by 10 to 60% of itself, and typically moves a centre by 0.1 eV, or by 0.3 for an early metal's d and 0.7 for a metal's p."}, "notes": ["Our DFT code projects the states on free atoms' orbitals, made orthogonal by Löwdin's method, and our own script averages over energy, so counts and shares are approximate.", "A shell's centre is the mean energy of the middle 80% of its filled states, over all its element's atoms, and its marks are the means around their 10% and 90% points. Its count includes its share of the bonds, so a formally empty shell has one too.", "What a shell has below the lowest energy that is counted, as in the 2s bands of N, O and F, is left out, so its count can be short.", "Energies are from the Fermi level, and states are counted down to −12 eV, or −17 for Sn 5s. A shell may have gaps between its marks, so its centre is a mean and needn't be a level. Weight in a distant band can pull a mark far out, and the centre too.", "Densities of states are of both spins, and are converged to about 5%, except beside narrow peaks and in dips. Those at the Fermi level are averaged over about 0.1 eV, so beside a steep edge they take in its tail.", "The rest of the states lies in shells that aren't named, such as most elements' outer s, or in no orbital, as between the atoms. Most metals' empty p shells aren't projected on, so their neighbours' counts and shares take in part of that weight.", "The d shell of Sc is wide enough to take in part of the neighbours' states, so its weight in the filled states and at the Fermi level can be too high.", "These states are calculated without spin–orbit coupling, which would split Sn 5p."], "structure": {"cell": {"a": 3.299, "c": 21.624}, "sites": [["Sc", "6c", 0, 0, 0.2211], ["Sn", "3a", 0, 0, 0], ["N", "3b", 0, 0, 0.5]], "relaxed_in": "r²SCAN", "starting_structure": "a calculated one from the Alexandria database"}, "values": {"filled_shells": {"Sc 3d": {"electrons_per_atom": 1.7, "centre_eV": -2.68, "lower_mark_eV": -5.4, "upper_mark_eV": -0.3}, "Sn 5s": {"electrons_per_atom": 1.5, "centre_eV": -7.54, "lower_mark_eV": -10.1, "upper_mark_eV": -3.5}, "Sn 5p": {"electrons_per_atom": 2.9, "centre_eV": -2.96, "lower_mark_eV": -7.1, "upper_mark_eV": -1.2}, "N 2p": {"electrons_per_atom": 4.2, "centre_eV": -4.34, "lower_mark_eV": -5.3, "upper_mark_eV": -3.6}}, "states_at_the_fermi_level_per_eV_per_atom": 0.27, "mean_states_per_eV_per_atom_in_ranges_from_the_fermi_level": {"−1.5 to 0 eV": 0.28, "−0.3 to 0 eV": 0.31, "0 to 0.3 eV": 0.26, "0 to 1.5 eV": 0.55}, "shares_at_the_fermi_level_percent": {"Sc 3d": 80, "Sn 5p": 12, "N 2p": 2, "Sn 5s": 2, "the rest": 4}, "states_at_the_fermi_level_per_eV_per_atom_of_its_element": {"Sc 3d": 0.43, "Sn 5s": 0.017, "Sn 5p": 0.13, "N 2p": 0.024}}, "ground_state": {"method": "r²SCAN", "program": "our DFT code", "energy_above_hull_meV_per_atom": 48, "magnetic_order": "none"}, "notes_on_the_results": {"notes": ["Within 1.5 eV of the Fermi level the density of states, per eV and atom and averaged over about 0.1 eV, is highest (0.95) at +1.30 eV. Within 1.5 eV of the Fermi level it is lowest (0.14) at −1.30 eV.", "The remaining notes are on the crystal's structure and ground state.", "Another structure of this formula, one from OQMD in space group P6_3/mmc, lies 18 meV per atom below the crystal."]}, "run_times": {"this_property": ["Our DFT code, r²SCAN single point with density of states (4 atoms, 13×13×13 k-mesh, 23×23×23 k-mesh for the density of states): 14 s on 16 vCPUs (AMD EPYC)."]}}